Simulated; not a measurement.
{"formula": "RaBAsO5", "space_group": "P3_121", "property": "relaxed structure and formation energy", "method": {"name": "r²SCAN", "program": "dft", "known_error": "On oxides and halides in our tests, it missed measured formation enthalpies by 0.07 eV per atom and volumes by 1% on average."}, "notes": ["A learned potential took the relaxation's first steps, and DFT finished it. No distortion of lower symmetry was looked for, except any that an order of spins or orbitals brings, so the crystal may be unstable against one.", "The values with spin–orbit coupling rest on a further run, with no atom moved. All the others leave it out.", "The hull is built from a list of measured and predicted phases of these elements, in the same method. Most of those were relaxed by a learned potential and then loosely by DFT, which in a few left the potential's cell as it was.", "A label such as O1 counts that element's sites, in the structure's order.", "Our list of phases has no other structure of this formula, so none was compared.", "Nearly all the compounds of Ra from which the hull is built are copies of like elements' compounds, so a missing competing phase is likelier than usual.", "Radium has no stable isotope, so this crystal is radioactive.", "The gap in r²SCAN is typically 20 to 30% too narrow, by our tests."], "structure": {"cell": {"a": 7.452, "c": 7.215}, "sites": [["Ra", "3a", 0.392, 0, "1/3"], ["B", "3a", 0.9065, 0, "1/3"], ["As", "3b", 0.3877, 0, "5/6"], ["O", "3b", 0.9724, 0, "5/6"], ["O", "6c", 0.1389, 0.3151, 0.0226], ["O", "6c", 0.1546, 0.5772, 0.3074]], "relaxed_in": "r²SCAN", "before_relaxation": {"source": "a guess, made by putting other elements into another crystal's structure, with its cell estimated from like compounds, by learned potentials and a fit to DFT's volumes", "space_group": "P3_121", "cell": {"a": 7.447, "c": 7.235}, "sites": [["Ra", "3a", 0.3952, 0, "1/3"], ["B", "3a", 0.9083, 0, "1/3"], ["As", "3b", 0.3892, 0, "5/6"], ["O", "3b", 0.9701, 0, "5/6"], ["O", "6c", 0.1377, 0.3141, 0.0228], ["O", "6c", 0.1578, 0.5784, 0.308]]}}, "values": {"formation_energy_eV_per_atom": -2.359, "energy_above_hull_meV_per_atom": 0, "cohesive_energy_eV_per_atom": 5.45, "band_gap_eV": 4.49, "gap_is_direct": true, "least_direct_gap_eV": 4.49, "density_g_per_cm3": 5.62, "volume_Å3_per_atom": 14.46, "magnetic_order": "none", "formation_energy_with_spin_orbit_eV_per_atom": -2.357, "band_gap_with_spin_orbit_eV": 4.49, "least_direct_gap_with_spin_orbit_eV": 4.49, "dimensions_of_bonding": 3, "is_polar": false, "nearest_neighbours_Å": {"B–O": 1.45, "As–O": 1.65, "Ra–O": 2.74}, "neighbours": {"Ra": "10 O at 2.74 to 3.07 Å", "B": "4 O (2 at 1.45 and 2 at 1.52 Å)", "As": "4 O (2 at 1.65 and 2 at 1.73 Å) [AsO₄ tetrahedron, angles 105 to 119°]", "O1": "2 B at 1.45 Å (135° apart) and 2 Ra at 3.07 Å", "O2": "1 B at 1.52 Å, 1 As at 1.73 Å (B–O–As 124°) and 2 Ra at 2.93 and 3.06 Å", "O3": "1 As at 1.65 Å and 2 Ra at 2.74 and 2.89 Å"}, "lowest_mixture_of_other_formulas": [{"formula": "Ra2As2O7", "space_group": "P-1", "share_of_atoms": 0.412, "formation_energy_eV_per_atom": -2.226, "structure_is_by_analogy": true}, {"formula": "Ra2B10O17", "space_group": "P-1", "share_of_atoms": 0.362, "formation_energy_eV_per_atom": -2.749, "structure_is_by_analogy": true}, {"formula": "RaAs2O6", "space_group": "C2/c", "share_of_atoms": 0.225, "formation_energy_eV_per_atom": -1.876, "structure_is_by_analogy": true}], "energy_above_that_mixture_meV_per_atom": -22}, "notes_on_the_results": {"notes": ["Through its 10 O, Ra shares edges with 4 Ra, 4 B and 2 As, and corners with 2 Ra and 4 As. Through its 4 O, B shares edges with 4 Ra, and corners with 2 B (B–O–B 135°) and 2 As. Through its 4 O, As shares edges with 2 Ra, and corners with 4 Ra and 2 B.", "The formation energy is relative to bcc Ra, α-rhombohedral B, black As (not its usual form) and O₂ molecules.", "The relaxed crystal is itself among the listed phases, one built by analogy with a form of BaBAsO₅.", "No moments survive from a start with parallel spins.", "The band gap is direct, at Γ."]}, "run_times": {"relaxation_and_ground_state": ["The learned potential PET-MAD, first guess at the structure, which DFT may not use (24 atoms): 15 s on 4 vCPUs (AMD EPYC).", "r²SCAN single point, 3 runs (24 atoms): from 28 s (18 k-points) to 2.5 min (36 k-points, spin-polarised) on 4 vCPUs (Intel Xeon), summing to 4.2 min.", "r²SCAN relaxation (24 atoms, 36 k-points, 7 steps): 65 s on 16 vCPUs (Intel Xeon).", "r²SCAN single point with band energies (24 atoms, 36 k-points, bands at 39 k-points): 25 s on 16 vCPUs (Intel Xeon).", "r²SCAN single point with band energies (24 atoms, 36 k-points, bands at 11 k-points): 75 s on 4 vCPUs (Intel Xeon).", "r²SCAN+SOC single point with band energies (24 atoms, 18 k-points, bands at 8 k-points): 1.8 min on 16 vCPUs (Intel Xeon).", "Together these used 76 vCPU-minutes."]}}